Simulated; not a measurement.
{"material": "amorphous Nb₀.₈Zr₀.₂O₂.₄ on GaN", "family": "amorphous insulators on GaN and silicon carbide", "design": {"channel": "GaN", "host": "Nb", "guest": "Zr", "share": 0.2, "nitrogen": 0}, "what": "one periodic stack of amorphous Nb₀.₈Zr₀.₂O₂.₄ and GaN(0001), with two interfaces", "formula": "Ga120Nb24Zr6H18N120O81", "method": "Quenched from the melt with the learned potential PET-MAD, and partly relaxed in r²SCAN with the channel's inner planes held. The barriers use this stack's line-up, HSE06 edges for the channel, and dielectric-dependent PBE0 edges for the vibrating glass. The channel is two mirrored halves, whose backs are capped with hydrogen and face each other across a gap.", "check_against_measurements": {"summary": "Barriers for holes were compared with 18 photoemission values from three groups, mostly of simple oxides on GaN. A change of insulator within one group's values was 0.63 eV off, against 1.03 eV for predicting no change, but among the metal oxides alone it was hardly better than predicting no change. Barriers for electrons failed the same check (1.6 eV off, no better than no change), and oxynitrides, the interface's own dipole and the other properties are unchecked.", "properties": {"barrier for holes": {"bar": "missed, with an error in a change of 0.63 eV, where 0.5 was allowed and predicting no change gives 1.03", "least_change_taken_as_resolved": "0.65 eV"}}, "failed": {"barrier for electrons": "an error in a change of 1.63 eV, against a bar of 0.50 and 1.60 for predicting no change"}}, "known_limit": "Against 12 measured cases on GaN and SiC, ten of this method's conduction edges were within about 0.8 eV, as often high as low. MgO's was about 3 eV too low, and that of an oxide of Al and Ti 1.5 eV too high. So a change in the barrier for electrons between insulators was no better than predicting none.", "caveats": ["By our own rule, a cell is partly crystallised if its cations' strongest Bragg peak is over half a perfect crystal's. Glassy ones have 0.15 to 0.4 of it, and some lie between.", "The hybrid's gaps of these glasses can miss those of real films by about 2 eV either way. Silica's is 9.9 eV against a measured 8.9 (Afanas'ev and Stesmans, 2000), and MgO's barriers on GaN are 2.3 eV for holes and 0.1 for electrons, against a measured 1.2 and 2.8 (Supardan and colleagues, 2019)."], "quench_ps": 13.8, "partly_crystallised": false, "strongest_bragg_peak_of_the_cations": 0.456, "barriers_ev": {"electrons": 0.89, "holes": 1.072}, "r2scan_gap_at_one_k_point_ev": 2.359, "largest_force_left_ev_angstrom": 0.219, "structure_from_learned_potential": {"lattice_angstrom": [[9.567, 5.524, 0.0], [-9.567, 5.524, 0.0], [0.0, 0.0, 47.262]], "sites_fractional": [["Ga", 0.0002, 0.5008, 0.5931], ["Ga", 0.1661, 0.8362, 0.5944], ["Ga", 0.9974, 0.0013, 0.5911], ["Ga", 0.1659, 0.3352, 0.5934], ["Ga", 0.3337, 0.6673, 0.5942], ["Ga", 0.3333, 0.1704, 0.5938], ["Ga", 0.5039, 0.505, 0.594], ["Ga", 0.665, 0.8337, 0.5942], ["Ga", 0.5023, 0.0037, 0.5923], ["Ga", 0.6672, 0.3343, 0.5925], ["Ga", 0.8333, 0.6701, 0.5943], ["Ga", 0.8323, 0.1694, 0.5926], ["N", 0.1674, 0.6701, 0.5811], ["N", 0.3337, 0.0028, 0.5805], ["N", 0.1665, 0.1697, 0.5796], ["N", 0.3341, 0.5007, 0.5803], ["N", 0.4991, 0.8342, 0.58], ["N", 0.4996, 0.336, 0.5805], ["N", 0.6674, 0.6697, 0.5796], ["N", 0.8299, 0.0009, 0.5802], ["N", 0.6676, 0.1683, 0.5785], ["N", 0.8343, 0.5036, 0.5806], ["N", 0.9998, 0.834, 0.5797], ["N", 0.0001, 0.3341, 0.5793], ["Ga", 0.1672, 0.6674, 0.5393], ["Ga", 0.3332, 0.0003, 0.539], ["Ga", 0.1671, 0.1677, 0.5386], ["Ga", 0.3336, 0.5001, 0.539], ["Ga", 0.5, 0.8331, 0.5389], ["Ga", 0.4997, 0.3338, 0.539], ["Ga", 0.6668, 0.6671, 0.5388], ["Ga", 0.8321, 0.9998, 0.5387], ["Ga", 0.6669, 0.1667, 0.5381], ["Ga", 0.8336, 0.5008, 0.539], ["Ga", 0.9999, 0.8326, 0.5387], ["Ga", 0.0002, 0.3333, 0.5385], ["N", 0.0, 0.5, 0.5252], ["N", 0.1667, 0.8333, 0.5252], ["N", 0.0, 0.0, 0.5252], ["N", 0.1667, 0.3333, 0.5252], ["N", 0.3333, 0.6667, 0.5252], ["N", 0.3333, 0.1667, 0.5252], ["N", 0.5, 0.5, 0.5252], ["N", 0.6667, 0.8333, 0.5252], ["N", 0.5, 0.0, 0.5252], ["N", 0.6667, 0.3333, 0.5252], ["N", 0.8333, 0.6667, 0.5252], ["N", 0.8333, 0.1667, 0.5252], ["Ga", 0.0, 0.5, 0.4838], ["Ga", 0.1667, 0.8333, 0.4838], ["Ga", 0.0, 0.0, 0.4838], ["Ga", 0.1667, 0.3333, 0.4838], ["Ga", 0.3333, 0.6667, 0.4838], ["Ga", 0.3333, 0.1667, 0.4838], ["Ga", 0.5, 0.5, 0.4838], ["Ga", 0.6667, 0.8333, 0.4838], ["Ga", 0.5, 0.0, 0.4838], ["Ga", 0.6667, 0.3333, 0.4838], ["Ga", 0.8333, 0.6667, 0.4838], ["Ga", 0.8333, 0.1667, 0.4838], ["N", 0.1667, 0.6667, 0.4702], ["N", 0.3333, 1.0, 0.4702], ["N", 0.1667, 0.1667, 0.4702], ["N", 0.3333, 0.5, 0.4702], ["N", 0.5, 0.8333, 0.4702], ["N", 0.5, 0.3333, 0.4702], ["N", 0.6667, 0.6667, 0.4702], ["N", 0.8333, 1.0, 0.4702], ["N", 0.6667, 0.1667, 0.4702], ["N", 0.8333, 0.5, 0.4702], ["N", 0.0, 0.8333, 0.4702], ["N", 1.0, 0.3333, 0.4702], ["Ga", 0.1667, 0.6667, 0.4288], ["Ga", 0.3333, 1.0, 0.4288], ["Ga", 0.1667, 0.1667, 0.4288], ["Ga", 0.3333, 0.5, 0.4288], ["Ga", 0.5, 0.8333, 0.4288], ["Ga", 0.5, 0.3333, 0.4288], ["Ga", 0.6667, 0.6667, 0.4288], ["Ga", 0.8333, 1.0, 0.4288], ["Ga", 0.6667, 0.1667, 0.4288], ["Ga", 0.8333, 0.5, 0.4288], ["Ga", 0.0, 0.8333, 0.4288], ["Ga", 1.0, 0.3333, 0.4288], ["N", 0.0, 0.5, 0.4153], ["N", 0.1667, 0.8333, 0.4153], ["N", 0.0, 0.0, 0.4153], ["N", 0.1667, 0.3333, 0.4153], ["N", 0.3333, 0.6667, 0.4153], ["N", 0.3333, 0.1667, 0.4153], ["N", 0.5, 0.5, 0.4153], ["N", 0.6667, 0.8333, 0.4153], ["N", 0.5, 0.0, 0.4153], ["N", 0.6667, 0.3333, 0.4153], ["N", 0.8333, 0.6667, 0.4153], ["N", 0.8333, 0.1667, 0.4153], ["Ga", 0.0, 0.5, 0.3739], ["Ga", 0.1667, 0.8333, 0.3739], ["Ga", 0.0, 0.0, 0.3739], ["Ga", 0.1667, 0.3333, 0.3739], ["Ga", 0.3333, 0.6667, 0.3739], ["Ga", 0.3333, 0.1667, 0.3739], ["Ga", 0.5, 0.5, 0.3739], ["Ga", 0.6667, 0.8333, 0.3739], ["Ga", 0.5, 0.0, 0.3739], ["Ga", 0.6667, 0.3333, 0.3739], ["Ga", 0.8333, 0.6667, 0.3739], ["Ga", 0.8333, 0.1667, 0.3739], ["N", 0.1667, 0.6667, 0.3603], ["N", 0.3333, 1.0, 0.3603], ["N", 0.1667, 0.1667, 0.3603], ["N", 0.3333, 0.5, 0.3603], ["N", 0.5, 0.8333, 0.3603], ["N", 0.5, 0.3333, 0.3603], ["N", 0.6667, 0.6667, 0.3603], ["N", 0.8333, 1.0, 0.3603], ["N", 0.6667, 0.1667, 0.3603], ["N", 0.8333, 0.5, 0.3603], ["N", 0.0, 0.8333, 0.3603], ["N", 1.0, 0.3333, 0.3603], ["H", 0.3333, 1.0, 0.3387], ["H", 0.1667, 0.1667, 0.3387], ["H", 0.3333, 0.5, 0.3387], ["H", 0.5, 0.8333, 0.3387], ["H", 0.6667, 0.6667, 0.3387], ["H", 0.6667, 0.1667, 0.3387], ["H", 0.8333, 0.5, 0.3387], ["H", 0.0, 0.8333, 0.3387], ["H", 1.0, 0.3333, 0.3387], ["Ga", 0.9965, 0.4983, 0.0002], ["Ga", 0.1632, 0.8349, 0.9969], ["Ga", 0.0022, 0.0057, 0.0018], ["Ga", 0.164, 0.3334, 0.9982], ["Ga", 0.3337, 0.6675, 0.0061], ["Ga", 0.3344, 0.1721, 0.9991], ["Ga", 0.502, 0.5014, 0.0011], ["Ga", 0.6737, 0.835, 1.0], ["Ga", 0.5034, 0.0063, 0.9974], ["Ga", 0.6677, 0.3374, 0.0013], ["Ga", 0.8337, 0.6676, 0.9992], ["Ga", 0.834, 0.1665, 0.9996], ["N", 0.1659, 0.6688, 0.0124], ["N", 0.3326, 0.0002, 0.011], ["N", 0.1705, 0.1731, 0.0137], ["N", 0.3318, 0.4997, 0.0134], ["N", 0.5029, 0.8364, 0.0117], ["N", 0.4999, 0.3341, 0.015], ["N", 0.6687, 0.6679, 0.0138], ["N", 0.8332, 0.0027, 0.0148], ["N", 0.6677, 0.1687, 0.0131], ["N", 0.8348, 0.5034, 0.0141], ["N", 0.0006, 0.8357, 0.0132], ["N", 0.9995, 0.3338, 0.0139], ["Ga", 0.1647, 0.6671, 0.055], ["Ga", 0.3332, 0.0002, 0.0535], ["Ga", 0.1678, 0.1681, 0.0548], ["Ga", 0.3327, 0.4978, 0.0553], ["Ga", 0.5025, 0.8359, 0.0549], ["Ga", 0.4998, 0.3328, 0.0553], ["Ga", 0.6676, 0.6669, 0.0549], ["Ga", 0.8337, 0.001, 0.0553], ["Ga", 0.6673, 0.1671, 0.0545], ["Ga", 0.8333, 0.5005, 0.055], ["Ga", 0.0, 0.8334, 0.0545], ["Ga", 0.9999, 0.3328, 0.0547], ["N", 0.0, 0.5, 0.0685], ["N", 0.1667, 0.8333, 0.0685], ["N", 0.0, 0.0, 0.0685], ["N", 0.1667, 0.3333, 0.0685], ["N", 0.3333, 0.6667, 0.0685], ["N", 0.3333, 0.1667, 0.0685], ["N", 0.5, 0.5, 0.0685], ["N", 0.6667, 0.8333, 0.0685], ["N", 0.5, 0.0, 0.0685], ["N", 0.6667, 0.3333, 0.0685], ["N", 0.8333, 0.6667, 0.0685], ["N", 0.8333, 0.1667, 0.0685], ["Ga", 0.0, 0.5, 0.1099], ["Ga", 0.1667, 0.8333, 0.1099], ["Ga", 0.0, 0.0, 0.1099], ["Ga", 0.1667, 0.3333, 0.1099], ["Ga", 0.3333, 0.6667, 0.1099], ["Ga", 0.3333, 0.1667, 0.1099], ["Ga", 0.5, 0.5, 0.1099], ["Ga", 0.6667, 0.8333, 0.1099], ["Ga", 0.5, 0.0, 0.1099], ["Ga", 0.6667, 0.3333, 0.1099], ["Ga", 0.8333, 0.6667, 0.1099], ["Ga", 0.8333, 0.1667, 0.1099], ["N", 0.1667, 0.6667, 0.1235], ["N", 0.3333, 1.0, 0.1235], ["N", 0.1667, 0.1667, 0.1235], ["N", 0.3333, 0.5, 0.1235], ["N", 0.5, 0.8333, 0.1235], ["N", 0.5, 0.3333, 0.1235], ["N", 0.6667, 0.6667, 0.1235], ["N", 0.8333, 1.0, 0.1235], ["N", 0.6667, 0.1667, 0.1235], ["N", 0.8333, 0.5, 0.1235], ["N", 0.0, 0.8333, 0.1235], ["N", 1.0, 0.3333, 0.1235], ["Ga", 0.1667, 0.6667, 0.1649], ["Ga", 0.3333, 1.0, 0.1649], ["Ga", 0.1667, 0.1667, 0.1649], ["Ga", 0.3333, 0.5, 0.1649], ["Ga", 0.5, 0.8333, 0.1649], ["Ga", 0.5, 0.3333, 0.1649], ["Ga", 0.6667, 0.6667, 0.1649], ["Ga", 0.8333, 1.0, 0.1649], ["Ga", 0.6667, 0.1667, 0.1649], ["Ga", 0.8333, 0.5, 0.1649], ["Ga", 0.0, 0.8333, 0.1649], ["Ga", 1.0, 0.3333, 0.1649], ["N", 0.0, 0.5, 0.1784], ["N", 0.1667, 0.8333, 0.1784], ["N", 0.0, 0.0, 0.1784], ["N", 0.1667, 0.3333, 0.1784], ["N", 0.3333, 0.6667, 0.1784], ["N", 0.3333, 0.1667, 0.1784], ["N", 0.5, 0.5, 0.1784], ["N", 0.6667, 0.8333, 0.1784], ["N", 0.5, 0.0, 0.1784], ["N", 0.6667, 0.3333, 0.1784], ["N", 0.8333, 0.6667, 0.1784], ["N", 0.8333, 0.1667, 0.1784], ["Ga", 0.0, 0.5, 0.2198], ["Ga", 0.1667, 0.8333, 0.2198], ["Ga", 0.0, 0.0, 0.2198], ["Ga", 0.1667, 0.3333, 0.2198], ["Ga", 0.3333, 0.6667, 0.2198], ["Ga", 0.3333, 0.1667, 0.2198], ["Ga", 0.5, 0.5, 0.2198], ["Ga", 0.6667, 0.8333, 0.2198], ["Ga", 0.5, 0.0, 0.2198], ["Ga", 0.6667, 0.3333, 0.2198], ["Ga", 0.8333, 0.6667, 0.2198], ["Ga", 0.8333, 0.1667, 0.2198], ["N", 0.1667, 0.6667, 0.2334], ["N", 0.3333, 1.0, 0.2334], ["N", 0.1667, 0.1667, 0.2334], ["N", 0.3333, 0.5, 0.2334], ["N", 0.5, 0.8333, 0.2334], ["N", 0.5, 0.3333, 0.2334], ["N", 0.6667, 0.6667, 0.2334], ["N", 0.8333, 1.0, 0.2334], ["N", 0.6667, 0.1667, 0.2334], ["N", 0.8333, 0.5, 0.2334], ["N", 0.0, 0.8333, 0.2334], ["N", 1.0, 0.3333, 0.2334], ["H", 0.3333, 1.0, 0.2549], ["H", 0.1667, 0.1667, 0.2549], ["H", 0.3333, 0.5, 0.2549], ["H", 0.5, 0.8333, 0.2549], ["H", 0.6667, 0.6667, 0.2549], ["H", 0.6667, 0.1667, 0.2549], ["H", 0.8333, 0.5, 0.2549], ["H", 0.0, 0.8333, 0.2549], ["H", 1.0, 0.3333, 0.2549], ["O", 0.9244, 0.8617, 0.9186], ["Zr", 0.8654, 0.8544, 0.8396], ["O", 0.1577, 0.8599, 0.6335], ["O", 0.8464, 0.5134, 0.7849], ["O", 0.1338, 0.604, 0.7872], ["O", 0.0334, 0.7921, 0.774], ["O", 0.1364, 0.81, 0.9584], ["O", 0.0013, 0.0025, 0.7396], ["O", 0.8301, 0.3202, 0.6771], ["O", 0.5054, 0.9627, 0.8055], ["O", 0.863, 0.0021, 0.8612], ["Nb", 0.7712, 0.2288, 0.743], ["O", 0.9679, 0.9796, 0.803], ["O", 0.8554, 0.6654, 0.9606], ["O", 0.1639, 0.4872, 0.68], ["Nb", 0.9366, 0.0345, 0.7034], ["O", 0.4222, 0.6523, 0.8013], ["O", 0.9248, 0.4358, 0.7349], ["O", 0.6534, 0.8235, 0.6336], ["Nb", 0.8774, 0.4242, 0.8828], ["O", 0.8425, 0.1634, 0.9601], ["O", 0.6787, 0.3297, 0.7212], ["O", 0.5299, 0.2423, 0.7896], ["Nb", 0.9943, 0.1854, 0.8741], ["O", 0.8382, 0.188, 0.6324], ["O", 0.6195, 0.2011, 0.8423], ["Nb", 0.1674, 0.6548, 0.6929], ["Nb", 0.8334, 0.51, 0.707], ["O", 0.8486, 0.1261, 0.7273], ["O", 0.1706, 0.3704, 0.865], ["Zr", 0.6902, 0.692, 0.6593], ["O", 0.2626, 0.0948, 0.7791], ["Nb", 0.5103, 0.1701, 0.8739], ["Zr", 0.3233, 0.757, 0.8035], ["O", 0.7506, 0.6927, 0.8682], ["Nb", 0.9908, 0.343, 0.9398], ["O", 0.4211, 0.2946, 0.8689], ["O", 0.3223, 0.8123, 0.68], ["O", 0.5269, 0.4955, 0.7737], ["Nb", 0.5393, 0.5778, 0.8095], ["O", 0.8815, 0.255, 0.8655], ["Zr", 0.4991, 0.8403, 0.6588], ["O", 0.7138, 0.9883, 0.9176], ["Nb", 0.6058, 0.5132, 0.8727], ["O", 0.4659, 0.5343, 0.8506], ["O", 0.9906, 0.1634, 0.9133], ["Nb", 0.2834, 0.3115, 0.8484], ["O", 0.6808, 0.3857, 0.8794], ["O", 0.9153, 0.5859, 0.9055], ["O", 0.996, 0.1855, 0.6788], ["Nb", 0.0041, 0.6077, 0.7641], ["O", 0.3302, 0.3499, 0.81], ["O", 0.658, 0.2976, 0.63], ["O", 0.142, 0.3547, 0.9601], ["O", 0.1644, 0.3498, 0.6332], ["Nb", 0.1476, 0.0093, 0.6495], ["Nb", 0.1882, 0.8535, 0.8633], ["O", 0.5038, 0.4979, 0.963], ["O", 0.1297, 0.1349, 0.852], ["Nb", 0.6543, 0.1728, 0.6574], ["O", 0.0418, 0.4386, 0.9051], ["O", 0.8767, 0.6439, 0.7317], ["O", 0.8075, 0.8682, 0.6872], ["O", 0.6341, 0.4729, 0.8276], ["O", 0.3044, 0.8775, 0.7721], ["O", 0.4184, 0.252, 0.7334], ["Nb", 0.6319, 0.0959, 0.9256], ["O", 0.6392, 0.0178, 0.6783], ["O", 0.2522, 0.7518, 0.8427], ["O", 0.6548, 0.3522, 0.9628], ["Nb", 0.8631, 0.9736, 0.9382], ["O", 0.1518, 0.8199, 0.9006], ["O", 0.7892, 0.2766, 0.917], ["O", 0.8151, 0.6816, 0.6325], ["O", 0.3312, 0.0365, 0.8575], ["Nb", 0.9876, 0.7383, 0.932], ["O", 0.5321, 0.0249, 0.8906], ["O", 0.7258, 0.8513, 0.9627], ["O", 0.352, 0.2105, 0.9609], ["Nb", 0.4644, 0.0513, 0.7781], ["O", 0.5278, 0.0086, 0.6312], ["Nb", 0.5104, 0.3525, 0.9431], ["O", 0.0091, 0.038, 0.9639], ["O", 0.9903, 0.6191, 0.6812], ["O", 0.1572, 0.6745, 0.7302], ["O", 0.1001, 0.0153, 0.6874], ["O", 0.0308, 0.8273, 0.8445], ["Zr", 0.3436, 0.4924, 0.6568], ["O", 0.498, 0.6696, 0.6776], ["O", 0.5767, 0.0789, 0.746], ["O", 0.789, 0.251, 0.7806], ["Nb", 0.9869, 0.333, 0.6554], ["O", 0.5294, 0.0202, 0.9589], ["O", 0.7043, 0.7441, 0.812], ["Zr", 0.722, 0.3628, 0.8141], ["O", 0.5454, 0.4834, 0.9097], ["O", 0.3808, 0.3663, 0.6832], ["Nb", 0.0677, 0.9722, 0.7736], ["O", 0.9786, 0.4767, 0.9615], ["O", 0.5147, 0.2107, 0.9154], ["Nb", 0.3651, 0.3051, 0.77], ["O", 0.003, 0.0051, 0.6302], ["O", 0.3022, 0.1597, 0.6328], ["O", 0.5109, 0.5222, 0.6333], ["O", 0.5049, 0.181, 0.6777], ["O", 0.8896, 0.472, 0.8451], ["O", 0.6722, 0.5109, 0.6876], ["Nb", 0.5056, 0.3214, 0.6996], ["O", 0.3502, 0.6661, 0.633], ["O", 0.2306, 0.3183, 0.755], ["O", 0.0044, 0.4737, 0.6314]]}, "structure_after_r2scan": {"lattice_angstrom": [[9.567, 5.524, 0.0], [-9.567, 5.524, 0.0], [0.0, 0.0, 47.262]], "sites_fractional": [["Ga", 0.9995, 0.4984, 0.5939], ["Ga", 0.1651, 0.8343, 0.5944], ["Ga", 0.997, 0.9992, 0.5914], ["Ga", 0.1647, 0.3325, 0.5935], ["Ga", 0.3329, 0.6654, 0.5944], ["Ga", 0.3323, 0.1679, 0.5938], ["Ga", 0.5026, 0.5024, 0.594], ["Ga", 0.6641, 0.8311, 0.5946], ["Ga", 0.5015, 0.0014, 0.5926], ["Ga", 0.6662, 0.3319, 0.593], ["Ga", 0.8323, 0.6676, 0.5945], ["Ga", 0.8314, 0.1671, 0.5927], ["N", 0.1662, 0.6678, 0.5813], ["N", 0.3332, 0.0007, 0.5806], ["N", 0.1658, 0.1675, 0.5796], ["N", 0.333, 0.4988, 0.5804], ["N", 0.4987, 0.8323, 0.5802], ["N", 0.4991, 0.3338, 0.5806], ["N", 0.6666, 0.6676, 0.5798], ["N", 0.8293, 0.9987, 0.5804], ["N", 0.6668, 0.1663, 0.5788], ["N", 0.8336, 0.501, 0.5809], ["N", 0.9989, 0.832, 0.5798], ["N", 0.9992, 0.3321, 0.5795], ["Ga", 0.1669, 0.6671, 0.5394], ["Ga", 0.3332, 0.0, 0.5391], ["Ga", 0.167, 0.1674, 0.5386], ["Ga", 0.3335, 0.4999, 0.5391], ["Ga", 0.5, 0.8329, 0.539], ["Ga", 0.4997, 0.3336, 0.539], ["Ga", 0.6668, 0.667, 0.5389], ["Ga", 0.832, 0.9995, 0.5388], ["Ga", 0.6668, 0.1666, 0.5382], ["Ga", 0.8336, 0.5005, 0.5392], ["Ga", 0.9997, 0.8324, 0.5387], ["Ga", 0.0001, 0.3332, 0.5386], ["N", 0.0, 0.5, 0.5252], ["N", 0.1667, 0.8333, 0.5252], ["N", 0.0, 0.0, 0.5252], ["N", 0.1667, 0.3333, 0.5252], ["N", 0.3333, 0.6667, 0.5252], ["N", 0.3333, 0.1667, 0.5252], ["N", 0.5, 0.5, 0.5252], ["N", 0.6667, 0.8333, 0.5252], ["N", 0.5, 0.0, 0.5252], ["N", 0.6667, 0.3333, 0.5252], ["N", 0.8333, 0.6667, 0.5252], ["N", 0.8333, 0.1667, 0.5252], ["Ga", 0.0, 0.5, 0.4838], ["Ga", 0.1667, 0.8333, 0.4838], ["Ga", 0.0, 0.0, 0.4838], ["Ga", 0.1667, 0.3333, 0.4838], ["Ga", 0.3333, 0.6667, 0.4838], ["Ga", 0.3333, 0.1667, 0.4838], ["Ga", 0.5, 0.5, 0.4838], ["Ga", 0.6667, 0.8333, 0.4838], ["Ga", 0.5, 0.0, 0.4838], ["Ga", 0.6667, 0.3333, 0.4838], ["Ga", 0.8333, 0.6667, 0.4838], ["Ga", 0.8333, 0.1667, 0.4838], ["N", 0.1667, 0.6667, 0.4702], ["N", 0.3333, 1.0, 0.4702], ["N", 0.1667, 0.1667, 0.4702], ["N", 0.3333, 0.5, 0.4702], ["N", 0.5, 0.8333, 0.4702], ["N", 0.5, 0.3333, 0.4702], ["N", 0.6667, 0.6667, 0.4702], ["N", 0.8333, 1.0, 0.4702], ["N", 0.6667, 0.1667, 0.4702], ["N", 0.8333, 0.5, 0.4702], ["N", 0.0, 0.8333, 0.4702], ["N", 1.0, 0.3333, 0.4702], ["Ga", 0.1667, 0.6667, 0.4288], ["Ga", 0.3333, 1.0, 0.4288], ["Ga", 0.1667, 0.1667, 0.4288], ["Ga", 0.3333, 0.5, 0.4288], ["Ga", 0.5, 0.8333, 0.4288], ["Ga", 0.5, 0.3333, 0.4288], ["Ga", 0.6667, 0.6667, 0.4288], ["Ga", 0.8333, 1.0, 0.4288], ["Ga", 0.6667, 0.1667, 0.4288], ["Ga", 0.8333, 0.5, 0.4288], ["Ga", 0.0, 0.8333, 0.4288], ["Ga", 1.0, 0.3333, 0.4288], ["N", 0.0, 0.5, 0.4153], ["N", 0.1667, 0.8333, 0.4153], ["N", 0.0, 0.0, 0.4153], ["N", 0.1667, 0.3333, 0.4153], ["N", 0.3333, 0.6667, 0.4153], ["N", 0.3333, 0.1667, 0.4153], ["N", 0.5, 0.5, 0.4153], ["N", 0.6667, 0.8333, 0.4153], ["N", 0.5, 0.0, 0.4153], ["N", 0.6667, 0.3333, 0.4153], ["N", 0.8333, 0.6667, 0.4153], ["N", 0.8333, 0.1667, 0.4153], ["Ga", 0.0, 0.5, 0.3739], ["Ga", 0.1667, 0.8333, 0.3739], ["Ga", 0.0, 0.0, 0.3739], ["Ga", 0.1667, 0.3333, 0.3739], ["Ga", 0.3333, 0.6667, 0.3739], ["Ga", 0.3333, 0.1667, 0.3739], ["Ga", 0.5, 0.5, 0.3739], ["Ga", 0.6667, 0.8333, 0.3739], ["Ga", 0.5, 0.0, 0.3739], ["Ga", 0.6667, 0.3333, 0.3739], ["Ga", 0.8333, 0.6667, 0.3739], ["Ga", 0.8333, 0.1667, 0.3739], ["N", 0.1667, 0.6667, 0.3603], ["N", 0.3333, 1.0, 0.3603], ["N", 0.1667, 0.1667, 0.3603], ["N", 0.3333, 0.5, 0.3603], ["N", 0.5, 0.8333, 0.3603], ["N", 0.5, 0.3333, 0.3603], ["N", 0.6667, 0.6667, 0.3603], ["N", 0.8333, 1.0, 0.3603], ["N", 0.6667, 0.1667, 0.3603], ["N", 0.8333, 0.5, 0.3603], ["N", 0.0, 0.8333, 0.3603], ["N", 1.0, 0.3333, 0.3603], ["H", 0.3333, 1.0, 0.3387], ["H", 0.1667, 0.1667, 0.3387], ["H", 0.3333, 0.5, 0.3387], ["H", 0.5, 0.8333, 0.3387], ["H", 0.6667, 0.6667, 0.3387], ["H", 0.6667, 0.1667, 0.3387], ["H", 0.8333, 0.5, 0.3387], ["H", 0.0, 0.8333, 0.3387], ["H", 1.0, 0.3333, 0.3387], ["Ga", 0.9975, 0.4968, 0.9998], ["Ga", 0.1633, 0.8332, 0.9971], ["Ga", 0.0018, 0.0043, 0.0016], ["Ga", 0.1644, 0.3313, 0.9985], ["Ga", 0.334, 0.6664, 0.0059], ["Ga", 0.3353, 0.1697, 0.9989], ["Ga", 0.5038, 0.499, 0.0012], ["Ga", 0.674, 0.8335, 0.0003], ["Ga", 0.504, 0.0038, 0.9983], ["Ga", 0.6685, 0.3339, 0.0015], ["Ga", 0.8339, 0.6659, 0.9989], ["Ga", 0.8335, 0.1655, 0.9995], ["N", 0.1662, 0.6673, 0.0126], ["N", 0.3329, 0.9982, 0.0113], ["N", 0.1715, 0.1711, 0.0137], ["N", 0.3336, 0.4987, 0.013], ["N", 0.5034, 0.8343, 0.0123], ["N", 0.5008, 0.3315, 0.015], ["N", 0.6694, 0.6663, 0.014], ["N", 0.8336, 0.0021, 0.0148], ["N", 0.6681, 0.1663, 0.0138], ["N", 0.8353, 0.5014, 0.0139], ["N", 0.0004, 0.8344, 0.0131], ["N", 0.9999, 0.3324, 0.0138], ["Ga", 0.1646, 0.6669, 0.0549], ["Ga", 0.333, 0.9999, 0.0536], ["Ga", 0.1679, 0.1678, 0.0547], ["Ga", 0.333, 0.4977, 0.0552], ["Ga", 0.5025, 0.8356, 0.0549], ["Ga", 0.4999, 0.3323, 0.0553], ["Ga", 0.6678, 0.6667, 0.0549], ["Ga", 0.8337, 0.001, 0.0552], ["Ga", 0.6674, 0.1668, 0.0547], ["Ga", 0.8333, 0.5004, 0.0548], ["Ga", 0.9998, 0.8332, 0.0543], ["Ga", 0.9996, 0.3326, 0.0546], ["N", 0.0, 0.5, 0.0685], ["N", 0.1667, 0.8333, 0.0685], ["N", 0.0, 0.0, 0.0685], ["N", 0.1667, 0.3333, 0.0685], ["N", 0.3333, 0.6667, 0.0685], ["N", 0.3333, 0.1667, 0.0685], ["N", 0.5, 0.5, 0.0685], ["N", 0.6667, 0.8333, 0.0685], ["N", 0.5, 0.0, 0.0685], ["N", 0.6667, 0.3333, 0.0685], ["N", 0.8333, 0.6667, 0.0685], ["N", 0.8333, 0.1667, 0.0685], ["Ga", 0.0, 0.5, 0.1099], ["Ga", 0.1667, 0.8333, 0.1099], ["Ga", 0.0, 0.0, 0.1099], ["Ga", 0.1667, 0.3333, 0.1099], ["Ga", 0.3333, 0.6667, 0.1099], ["Ga", 0.3333, 0.1667, 0.1099], ["Ga", 0.5, 0.5, 0.1099], ["Ga", 0.6667, 0.8333, 0.1099], ["Ga", 0.5, 0.0, 0.1099], ["Ga", 0.6667, 0.3333, 0.1099], ["Ga", 0.8333, 0.6667, 0.1099], ["Ga", 0.8333, 0.1667, 0.1099], ["N", 0.1667, 0.6667, 0.1235], ["N", 0.3333, 1.0, 0.1235], ["N", 0.1667, 0.1667, 0.1235], ["N", 0.3333, 0.5, 0.1235], ["N", 0.5, 0.8333, 0.1235], ["N", 0.5, 0.3333, 0.1235], ["N", 0.6667, 0.6667, 0.1235], ["N", 0.8333, 1.0, 0.1235], ["N", 0.6667, 0.1667, 0.1235], ["N", 0.8333, 0.5, 0.1235], ["N", 0.0, 0.8333, 0.1235], ["N", 1.0, 0.3333, 0.1235], ["Ga", 0.1667, 0.6667, 0.1649], ["Ga", 0.3333, 1.0, 0.1649], ["Ga", 0.1667, 0.1667, 0.1649], ["Ga", 0.3333, 0.5, 0.1649], ["Ga", 0.5, 0.8333, 0.1649], ["Ga", 0.5, 0.3333, 0.1649], ["Ga", 0.6667, 0.6667, 0.1649], ["Ga", 0.8333, 1.0, 0.1649], ["Ga", 0.6667, 0.1667, 0.1649], ["Ga", 0.8333, 0.5, 0.1649], ["Ga", 0.0, 0.8333, 0.1649], ["Ga", 1.0, 0.3333, 0.1649], ["N", 0.0, 0.5, 0.1784], ["N", 0.1667, 0.8333, 0.1784], ["N", 0.0, 0.0, 0.1784], ["N", 0.1667, 0.3333, 0.1784], ["N", 0.3333, 0.6667, 0.1784], ["N", 0.3333, 0.1667, 0.1784], ["N", 0.5, 0.5, 0.1784], ["N", 0.6667, 0.8333, 0.1784], ["N", 0.5, 0.0, 0.1784], ["N", 0.6667, 0.3333, 0.1784], ["N", 0.8333, 0.6667, 0.1784], ["N", 0.8333, 0.1667, 0.1784], ["Ga", 0.0, 0.5, 0.2198], ["Ga", 0.1667, 0.8333, 0.2198], ["Ga", 0.0, 0.0, 0.2198], ["Ga", 0.1667, 0.3333, 0.2198], ["Ga", 0.3333, 0.6667, 0.2198], ["Ga", 0.3333, 0.1667, 0.2198], ["Ga", 0.5, 0.5, 0.2198], ["Ga", 0.6667, 0.8333, 0.2198], ["Ga", 0.5, 0.0, 0.2198], ["Ga", 0.6667, 0.3333, 0.2198], ["Ga", 0.8333, 0.6667, 0.2198], ["Ga", 0.8333, 0.1667, 0.2198], ["N", 0.1667, 0.6667, 0.2334], ["N", 0.3333, 1.0, 0.2334], ["N", 0.1667, 0.1667, 0.2334], ["N", 0.3333, 0.5, 0.2334], ["N", 0.5, 0.8333, 0.2334], ["N", 0.5, 0.3333, 0.2334], ["N", 0.6667, 0.6667, 0.2334], ["N", 0.8333, 1.0, 0.2334], ["N", 0.6667, 0.1667, 0.2334], ["N", 0.8333, 0.5, 0.2334], ["N", 0.0, 0.8333, 0.2334], ["N", 1.0, 0.3333, 0.2334], ["H", 0.3333, 1.0, 0.2549], ["H", 0.1667, 0.1667, 0.2549], ["H", 0.3333, 0.5, 0.2549], ["H", 0.5, 0.8333, 0.2549], ["H", 0.6667, 0.6667, 0.2549], ["H", 0.6667, 0.1667, 0.2549], ["H", 0.8333, 0.5, 0.2549], ["H", 0.0, 0.8333, 0.2549], ["H", 1.0, 0.3333, 0.2549], ["O", 0.9218, 0.8519, 0.9189], ["Zr", 0.8656, 0.8388, 0.8385], ["O", 0.1565, 0.856, 0.6336], ["O", 0.8459, 0.521, 0.7849], ["O", 0.1221, 0.5874, 0.7886], ["O", 0.0597, 0.8016, 0.7708], ["O", 0.1348, 0.8073, 0.9588], ["O", 0.9798, 0.9726, 0.7391], ["O", 0.8271, 0.3115, 0.6773], ["O", 0.4759, 0.9325, 0.8114], ["O", 0.8683, 0.9891, 0.8608], ["Nb", 0.7694, 0.2201, 0.7436], ["O", 0.9735, 0.964, 0.8025], ["O", 0.8536, 0.657, 0.9605], ["O", 0.1614, 0.4794, 0.6801], ["Nb", 0.9333, 0.0221, 0.7033], ["O", 0.4076, 0.6136, 0.8049], ["O", 0.9179, 0.4284, 0.7351], ["O", 0.6505, 0.8172, 0.6338], ["Nb", 0.8912, 0.4194, 0.8827], ["O", 0.8358, 0.1674, 0.9601], ["O", 0.671, 0.3169, 0.7214], ["O", 0.535, 0.23, 0.7874], ["Nb", 0.9983, 0.17, 0.8748], ["O", 0.8351, 0.1798, 0.6325], ["O", 0.6283, 0.1897, 0.8394], ["Nb", 0.1624, 0.6466, 0.6921], ["Nb", 0.8306, 0.5004, 0.7082], ["O", 0.851, 0.1237, 0.7279], ["O", 0.1752, 0.3489, 0.8657], ["Zr", 0.6861, 0.6831, 0.6592], ["O", 0.2896, 0.0458, 0.7808], ["Nb", 0.5261, 0.1536, 0.8723], ["Zr", 0.3131, 0.7216, 0.8058], ["O", 0.7562, 0.6769, 0.8678], ["Nb", 0.9993, 0.3435, 0.9392], ["O", 0.4308, 0.276, 0.8714], ["O", 0.32, 0.8062, 0.6802], ["O", 0.5165, 0.4669, 0.7748], ["Nb", 0.5383, 0.5519, 0.8109], ["O", 0.8916, 0.2479, 0.8665], ["Zr", 0.4966, 0.8353, 0.6592], ["O", 0.7191, 0.9886, 0.9189], ["Nb", 0.6151, 0.4964, 0.8728], ["O", 0.4688, 0.5116, 0.8523], ["O", 0.9928, 0.1577, 0.9142], ["Nb", 0.2914, 0.2872, 0.8509], ["O", 0.6915, 0.3688, 0.8789], ["O", 0.9186, 0.5775, 0.9055], ["O", 0.9924, 0.1796, 0.6794], ["Nb", 0.0075, 0.6139, 0.7643], ["O", 0.344, 0.3176, 0.8126], ["O", 0.6565, 0.2949, 0.6305], ["O", 0.1455, 0.3486, 0.9604], ["O", 0.1619, 0.3423, 0.6332], ["Nb", 0.1482, 0.0061, 0.6496], ["Nb", 0.1884, 0.8414, 0.8635], ["O", 0.5178, 0.4848, 0.9636], ["O", 0.1399, 0.112, 0.8565], ["Nb", 0.6511, 0.1683, 0.6577], ["O", 0.0589, 0.4417, 0.9052], ["O", 0.8709, 0.6379, 0.7318], ["O", 0.802, 0.8586, 0.6868], ["O", 0.6375, 0.4546, 0.8281], ["O", 0.3285, 0.8305, 0.7683], ["O", 0.4118, 0.2565, 0.7338], ["Nb", 0.646, 0.1069, 0.9289], ["O", 0.6352, 0.0131, 0.6788], ["O", 0.2387, 0.7247, 0.8449], ["O", 0.6585, 0.3285, 0.9626], ["Nb", 0.8592, 0.9639, 0.9379], ["O", 0.1511, 0.8139, 0.901], ["O", 0.8083, 0.2828, 0.917], ["O", 0.8127, 0.675, 0.6327], ["O", 0.3434, 0.0189, 0.8579], ["Nb", 0.9875, 0.7304, 0.932], ["O", 0.5621, 0.0279, 0.8908], ["O", 0.7239, 0.8437, 0.9631], ["O", 0.3557, 0.1992, 0.9604], ["Nb", 0.4519, 0.0098, 0.7793], ["O", 0.5254, 0.0036, 0.6315], ["Nb", 0.5171, 0.3387, 0.9429], ["O", 0.0041, 0.0377, 0.9641], ["O", 0.9845, 0.6106, 0.6815], ["O", 0.1506, 0.6584, 0.7295], ["O", 0.0976, 0.0102, 0.6876], ["O", 0.0321, 0.8155, 0.8441], ["Zr", 0.3397, 0.4874, 0.6567], ["O", 0.4944, 0.6633, 0.6775], ["O", 0.5834, 0.0647, 0.749], ["O", 0.8006, 0.2534, 0.7813], ["Nb", 0.9839, 0.3225, 0.6555], ["O", 0.5344, 0.0127, 0.9602], ["O", 0.6986, 0.7235, 0.8122], ["Zr", 0.744, 0.3592, 0.8133], ["O", 0.5576, 0.4688, 0.9103], ["O", 0.3757, 0.359, 0.6828], ["Nb", 0.0826, 0.9886, 0.7722], ["O", 0.9897, 0.4795, 0.9611], ["O", 0.5283, 0.1958, 0.9162], ["Nb", 0.3879, 0.2653, 0.7744], ["O", 0.0034, 0.0016, 0.6304], ["O", 0.3018, 0.1561, 0.6327], ["O", 0.5076, 0.5159, 0.6333], ["O", 0.4999, 0.1748, 0.6778], ["O", 0.8996, 0.4638, 0.8443], ["O", 0.6657, 0.5018, 0.6884], ["Nb", 0.5022, 0.3173, 0.6993], ["O", 0.3466, 0.6611, 0.6331], ["O", 0.1911, 0.1909, 0.7678], ["O", 0.0033, 0.4673, 0.6319]]}, "definitions": "The barrier for holes is the channel's valence edge less the insulator's, and that for electrons is the insulator's conduction edge less the channel's. By our own rule, the glass's valence edge passes over one filled level for every 20 anions, which in oxides usually puts it 0.2 to 0.7 eV under the highest, and with nitrogen can put it further. Its conduction edge passes over up to as many empty levels that are spread over fewer than ten atoms.", "run_times": ["r²SCAN and HSE06 on the channel's crystal (4 atoms): 11 s on 16 vCPUs (Intel Xeon).", "melt, quench and vibrations of the glass with PET-MAD, 6 runs (102 atoms): 2,192 to 2,818 s each on 4 vCPUs (AMD EPYC).", "r²SCAN relaxation of the glass in the DFT code, 6 runs (102 atoms): 332 to 921 s each on 16 vCPUs (AMD EPYC, Intel Xeon).", "levels of the glass in the DFT code, once with HSE06 and twice with dielectric-dependent PBE0, 6 runs (102 atoms): 300 to 539 s each on 16 vCPUs (AMD EPYC).", "melt and quench of the insulator on the channel with PET-MAD, 10 runs (279 atoms): 757 to 2,147 s each on 16 vCPUs (AMD EPYC, Intel Xeon).", "r²SCAN relaxation of the stack in the DFT code, 10 runs (369 atoms): 416 to 906 s each on 16 vCPUs (AMD EPYC, Intel Xeon)."]}